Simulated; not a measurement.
{"formula": "AuAlS2", "space_group": "Cmme", "property": "one free layer's structure and bands, and the energy to peel it off the crystal", "method": {"name": "r²SCAN+rVV10, with HSE06 for the gap that is marked so", "program": "dft", "known_error": "In our tests its exfoliation energies lay within the wide scatter of measurements for three crystals and 35% under the one measurement for a fourth, the gaps of 11 monolayers were on average a fifth narrower than tunnelling spectra give on a substrate (which itself narrows them), and the ionisation energies of three dichalcogenides were within 0.15 eV of the usual values on a substrate, so that with the narrow gaps their affinities came out 0.4 to 0.6 eV too large, while wide-gap BN's ionisation energy was 1.5 eV too small. Those tests were all without HSE06."}, "notes": ["Energies are for each Å² that the layer has in the crystal.", "Here k is in the reciprocal vectors of the layer's cell.", "The layer's other figures leave out spin–orbit coupling.", "The shortest contact between the crystal's layers is S–S.", "The layer was relaxed with about 14 Å of vacuum between its images, keeping its symmetry, and wasn't tested for distortions or unstable vibrations. Its cell is converged to about 0.3% by its stress, with any steps made between relaxations in fixed cells.", "The space group and the ground state are the bulk crystal's, as are the sizes of the errors in the later notes, though their warnings about the method hold for the layer too.", "The remaining notes are on the crystal's structure and ground state.", "The gap in r²SCAN+rVV10 is typically 20 to 30% too narrow, by our tests."], "caution": "Some of these results are doubtful; see the notes after them.", "values": {"exfoliation_energy_meV_per_Å2": 16.4, "exfoliation_energy_meV_per_atom": 87, "exfoliation_energy_without_relaxing_the_layer_meV_per_Å2": 19.7, "layer_band_gap_eV": 3.32, "layer_gap_is_direct": true, "layer_valence_top_at": "k = (0, 0.5)", "layer_conduction_bottom_at": "k = (0, 0.5)", "layer_band_gap_hse06_eV": 4.08, "layer_band_gap_with_spin_orbit_eV": 3.2, "layer_ionisation_energy_eV": 6.49, "layer_electron_affinity_eV": 3.17, "layer_magnetic_order": "none", "layer_thickness_between_outermost_nuclei_Å": 2.55, "layer_strain_when_freed_percent": {"least": -4.0, "greatest": -1.6}, "layer_spacing_in_the_crystal_Å": 4.24, "shortest_contact_between_layers_Å": 3.25}, "structure": {"free_layer": {"layer_group_in_its_standard_setting": "cmme", "cell": {"a": 5.919, "b": 7.423, "gamma": 113.5}, "columns": ["element", "x", "y", "height_Å"], "atoms": [["Au", 0.75, 0.5, -0.883], ["Au", 0.25, 0.5, 0.883], ["Al", 0.25, 0.0, 0.0], ["Al", 0.75, 0.0, 0.0], ["S", 0.5837, 0.1674, -1.275], ["S", 0.9163, 0.8326, -1.275], ["S", 0.0837, 0.1674, 1.275], ["S", 0.4163, 0.8326, 1.275]], "relaxed_in": "r²SCAN+rVV10"}, "bulk_crystal": {"cell": {"a": 6.013, "b": 14.176, "c": 4.238}, "sites": [["Au", "4g", 0, 0.25, 0.1699], ["Al", "4a", 0.25, 0, 0], ["S", "8m", 0, 0.0903, 0.2632]], "relaxed_in": "r²SCAN+rVV10", "starting_structure": "a calculated one from the Alexandria database"}}, "ground_state": {"method": "r²SCAN+rVV10", "program": "dft", "energy_above_hull_meV_per_atom": 134, "magnetic_order": "none"}, "notes_on_the_results": {"notes": ["Where the edges lie is less sure than the gap, since other valleys may come close.", "In HSE06, by the DFT code, at the same positions and without spin–orbit coupling, the layer's gap is 4.08 eV, direct or nearly so. The crystal's gap in HSE06 is 3.06 eV.", "In the DFT code's r²SCAN+rVV10, the layer's gap is 3.20 eV with spin–orbit coupling and 3.32 eV without.", "The remaining notes are on the crystal's structure and ground state.", "The crystal's relaxation moved far from the starting structure.", "The crystal lies 134 meV per atom above another structure of this formula, one from OQMD in space group R-3m."]}, "run_times": {"this_property": ["r²SCAN+rVV10 single point, 10 runs (8 atoms): from 11 s (112 k-points) to 21 s (12 k-points) on 4 vCPUs (Intel Xeon), summing to 2.5 min.", "r²SCAN+rVV10 relaxation in a fixed cell, 6 runs (8 atoms, 16 k-points, cell with vacuum): from 23 s to 33 s (both of those: 5 steps) on 4 vCPUs (Intel Xeon), summing to 2.6 min.", "r²SCAN+rVV10 single point with band energies, 2 runs (8 atoms, 16 k-points, bands at 31 k-points, cell with vacuum): 8 to 13 s each on 16 vCPUs (Intel Xeon).", "r²SCAN+rVV10 single point with band energies, 2 runs (8 atoms, 16 k-points, bands at 10 k-points, cell with vacuum): 14 to 31 s each on 4 vCPUs (Intel Xeon).", "HSE06 single point with band energies (8 atoms, 12 k-points, bands at 1 k-point): 18 s on 32 vCPUs (Intel Xeon).", "HSE06 single point with band energies (8 atoms, 48 k-points, bands at 4 k-points): 19 s on 16 vCPUs (Intel Xeon).", "r²SCAN+rVV10+SOC single point with band energies, 2 runs (8 atoms, 12 k-points): 11 s (bands at 9 k-points) and 20 s (with a search for the band edges over many further k-points) on 16 vCPUs (Intel Xeon).", "Together these used 52 vCPU-minutes."]}}